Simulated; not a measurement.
{"title": "Electromigration: the electrons' wind on Au as it jumps into a vacancy of AuAl", "method": "Plane-wave PAW DFT, at 570 eV with a Fermi–Dirac smearing of 0.1 eV and no spin–orbit coupling, in a cell of 128 sites at the cold lattice. r²SCAN relaxed this named jump's ends, from shaken starts, and its path, by a nudged elastic band of five images that also tried three routes to the side, and searched its start and top for lower electronic states. Other routes through the crystal weren't searched here. On a spline through that band, and with no further relaxation, 11 images (half of them by symmetry) gave self-consistent Hamiltonians on 4×4×4 k-points, which the program projected on s, p and d orbitals on 2×2×2. The highest energy is that of a parabola through the top three. The wind is from our own script, and not from that program. It sets each Hamiltonian into the infinite crystal, solves for the scattered waves at the Fermi level (broadened by 0.06 eV) to all orders, fills them as a current would with one relaxation time for all, and sums their work on the atom and its yielding neighbours. Between images it interpolates the Hamiltonians by a cubic, and takes more points of that wherever the force peaks. PBEsol, RPBE and LAK take the same path, scaled to each one's own volume of the crystal, and start from the same spin state. This is a jump in the bulk, whereas atoms in a thin line mostly move along its boundaries and faces. LAK's energies aren't given.", "our tests": "From cells of 64 sites to ones of 108 or 125, r²SCAN's K changed by 1 to 11% for the own atoms of Al, Cu and Mo, by 9 µΩ·cm (over half of a value near zero) for Rh's, and by 40% for Ni in NiAl. From about 100 sites to twice as many, it changed by 7% for that jump and by 4% for one of Al in CuAl2. Twice as many images changed it by 2% or less for Mn in Cu and Nb in Al3Nb, by 3 and 12 µΩ·cm (17% and nearly all, of values near zero) for Ir in IrAl and Rh in RhSi, and by 6 to 48% for Co in Cu, Rh, Ir, W and Co2Si, whose electronic state seems to switch on the way. A band of 11 images changed it by at most 5% in five crooked jumps, and twice the broadening raised Mo's by 11%. On unrelaxed jumps in PBEsol, a rough second route through the program's own linear response gave the force at the top within about 15% in Cu and Al and 35% in Mo. The single relaxation time is untested, and matters most where electrons and holes nearly cancel.", "lab check": "This method missed its lab check. Against 14 firmly measured effective charges times resistivities, nearly all in noble or simple metals, the main method had the wrong sign in 1 (sodium, whose cold cell distorted), and erred by a factor of 1.7 on average, with a wrong sign counted as tenfold. Against 14 less certain ones it had the wrong sign in 4, and the factor was 3.3. In transition metals its sign was wrong in 3 of 4. Most measurements include the direct force, and laboratories differ severalfold. We found none for Ru, Mo, Rh, Ir, W or a compound.", "host": {"formula": "AuAl", "structure": "space group P2_1/m", "space group": "P2_1/m (11)", "a, b and c in r²SCAN, Å": [6.327, 3.428, 6.341], "α, β and γ, degrees": [90.0, 92.1, 90.0]}, "jump": {"sites": "from the Au site 2e (number 2) to another", "length, Å": 2.93, "in units of a, b and c": [-0.38, -0.5, -0.01], "its path, in r²SCAN": "With its copies this jump leads only along chains."}, "result": {"about": "K is the current's work over the whole jump, divided by the jump's length, the charge e and the current density. It's negative where the atom is pushed along the electrons' flow, towards the anode, and K over the metal's resistivity is the wind's part of this jump's effective charge Z*. The field's direct force isn't in it. An element's measured Z* combines all the jumps that carry it through the crystal, and a solute's also has the flow of vacancies around it.", "the wind's coefficient K, in µΩ·cm, for a current along the jump": {"r²SCAN": -209, "PBEsol": -205, "RPBE": -201, "LAK": -204}, "K with the Fermi level 0.05 eV lower and higher, in r²SCAN": [-211, -207], "direction": "As calculated, with the current along the jump, the wind pushes it along the electrons' flow in each method, and their range is 4% of their mean.", "the size of its mean force at 10 MA/cm², in r²SCAN, eV/µm": 0.21, "the highest energy over the start, with no current, eV": {"r²SCAN": 0.86, "PBEsol": 0.82, "RPBE": 0.7}, "rates": {"about": "The common logarithm of (kT/h) exp(−E/kT), per second, for this jump once the vacancy is there, with the highest energy as E. The prefactor is assumed, so it may be a power of ten or two off. In our tests, larger cells changed such barriers by up to 7%, or by up to about 2.5 powers of ten at 105 °C.", "105 °C": {"r²SCAN": 1.4, "PBEsol": 2.0, "RPBE": 3.6}, "400 °C": {"r²SCAN": 6.7, "PBEsol": 7.0, "RPBE": 7.9}}}, "along the path, in r²SCAN": {"the atom's progress along the jump at each image, Å": [0.08, 0.24, 0.48, 0.79, 1.13, 1.46, 1.8, 2.14, 2.45, 2.68, 2.84], "energy at each image, eV": [0.0, 0.06, 0.23, 0.52, 0.77, 0.86, 0.77, 0.52, 0.23, 0.06, 0.0], "K in each stretch between images, µΩ·cm": [14, -69, -197, -314, -369, -369, -314, -197, -69, 14], "its nearest atoms in r²SCAN, Å": {"at the start": ["1 Al at 2.57", "1 Al at 2.63", "2 Al at 2.64", "1 Al at 2.66", "1 Al at 2.75", "1 Au at 2.88"], "at the top": ["2 Al at 2.51", "2 Au at 2.80", "2 Al at 2.81"]}, "the whole defect's resistivity, µΩ·cm per at.%": {"by our script, with Ziman's formula, along the jump": {"at the start": 11.4, "at the middle image": 30.1}}}, "series": ["The electrons' wind on the host atoms in conductors for wiring"], "structures, in r²SCAN": {"crystal": {"primitive vectors, Å": [[0.0, -3.4282, 0.0], [-6.3267, 0.0, -0.0084], [0.2386, 0.0, -6.3361]], "atoms, Å": ["Al -0.4521 -0.857 -1.137", "Al -5.6361 -2.5711 -5.2074", "Al -2.6559 -0.857 -4.2984", "Al -3.4323 -2.5711 -2.046", "Au -4.3635 -0.857 -0.1241", "Au -1.7247 -2.5711 -6.2203", "Au -5.0217 -0.857 -3.1554", "Au -1.0665 -2.5711 -3.189"], "supercell, in primitive vectors": [[4, 0, 0], [0, -1, -2], [-2, 2, 0]]}, "the jump's two sites, Å": [[-5.0217, -0.857, -3.1554], [-7.3932, -2.5711, -3.1974]], "the atom and its nearest at the start, from its first site": ["Au -0.031 -0.097 -0.01", "Al 1.61 -1.716 1.117", "Al 1.549 1.686 1.097", "Al -0.678 -1.716 -1.989", "Al -1.768 0.014 1.971", "Al 2.368 -0.015 -1.151", "Al -0.601 1.676 -2.038", "Au -2.374 1.569 -0.072", "Au 0.655 0.005 3.027", "Au -0.033 -3.33 -0.008", "Au 0.903 -0.027 -3.303", "Au -0.033 3.412 -0.009", "Al -3.852 -0.253 -1.092", "Al 2.365 -3.416 -1.151", "Al -1.77 -3.446 1.973", "Au 3.978 -1.717 -0.039", "Au 3.934 1.7 -0.027", "Al 2.345 3.409 -1.139", "Al -1.769 3.4 1.994"], "the atom and its nearest at the top, from its first site": ["Au -1.186 -0.857 -0.022", "Al -0.55 -1.821 -2.254", "Al -1.821 0.107 2.211", "Au -2.401 1.665 -0.015", "Au 0.029 -3.379 -0.027", "Al 1.349 -1.428 1.044", "Al -3.721 -0.286 -1.086", "Al -0.613 1.682 -1.962", "Al -1.759 -3.397 1.921", "Au -2.976 -1.77 -3.154", "Au 0.605 0.056 3.112", "Al -3.846 -3.228 -1.116", "Al 1.475 1.514 1.074", "Al 2.347 0.042 -1.141", "Al -4.719 -1.755 1.099", "Au 0.892 0.057 -3.248", "Au -3.263 -1.771 3.206", "Au -3.034 1.715 -3.013", "Au 0.663 -3.429 2.971", "Au -2.363 -5.053 -0.052", "Au -0.008 3.338 0.01"]}, "run_times": ["r²SCAN relaxation of the perfect crystal (8 atoms): 69 s on 8 vCPUs (AMD EPYC).", "r²SCAN relaxations and nudged elastic band in the DFT code, in which at least one calculation stopped for want of memory (127 atoms): 5,983 s on 16 vCPUs (Intel Xeon 6975P-C).", "r²SCAN relaxations and nudged elastic band in the DFT code (127 atoms): 245 s on one H100.", "r²SCAN single points along a jump, with their models in local orbitals, in the DFT code (127 atoms): 5,760 s on 32 vCPUs (AMD EPYC 9755).", "PBEsol stresses of the perfect crystal, for its volume, in the DFT code (8 atoms): 136 s on 8 vCPUs (AMD EPYC).", "PBEsol single points along a jump, with their models in local orbitals, in the DFT code (127 atoms): 2,033 s on 32 vCPUs (AMD EPYC).", "RPBE stresses of the perfect crystal, for its volume, in the DFT code (8 atoms): 139 s on 8 vCPUs (AMD EPYC).", "RPBE single points along a jump, with their models in local orbitals, in the DFT code (127 atoms): 2,283 s on 32 vCPUs (AMD EPYC).", "LAK stresses of the perfect crystal, for its volume, in the DFT code (8 atoms): 95 s on 8 vCPUs (Intel Xeon).", "LAK single points along a jump, with their models in local orbitals, in the DFT code (127 atoms): 4,841 s on 32 vCPUs (Intel Xeon).", "r²SCAN residual resistivity in the DFT code (127 atoms): 1,199 s on 16 vCPUs (AMD EPYC 9755)."]}